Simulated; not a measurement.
{"formula": "MnFe3Si8", "space_group": "P4/mmm", "property": "magnetic moments under pressure", "method": {"name": "r²SCAN, from cells of slightly less and more volume with the shape and atoms relaxed, at 0 K", "program": "dft", "known_error": "In our tests of r²SCAN on three strongly magnetic metals, the net moment's fall with pressure was within 12% of the measured one in two of them, but three times too small in YFe₂, and in 29 crystals whose d ln m/d ln V was 1 or more, another meta-GGA found no magnetic order in half, and typically differed by a factor of two in the rest."}, "notes": ["The remaining notes are on the crystal's structure and ground state.", "r²SCAN puts the magnetic metals Cr, Fe and Co too low in energy beside many of their compounds, so one that has been made can seem unstable, most of all where that element is among its competing phases.", "r²SCAN can give a metal moments that are too large, or that the real one lacks, and can choose the wrong order."], "caution": "The crystal's structure or ground state is in some doubt; see the notes after the results.", "structure": {"cell": {"a": 2.699, "c": 20.408}, "sites": [["Mn", "1a", 0, 0, 0], ["Fe", "1b", 0, 0, 0.5], ["Fe", "2g", 0, 0, 0.2508], ["Si", "2h", 0.5, 0.5, 0.0681], ["Si", "2h", 0.5, 0.5, 0.1831], ["Si", "2h", 0.5, 0.5, 0.318], ["Si", "2h", 0.5, 0.5, 0.4326]], "relaxed_in": "r²SCAN", "starting_structure": "a calculated one from the Materials Project"}, "values": {"log_moment_slope_with_log_volume": 3.21, "hydrostatic_bulk_modulus_GPa": 191}, "ground_state": {"method": "r²SCAN", "program": "dft", "energy_above_hull_meV_per_atom": 67, "magnetic_order": "ferromagnetic", "kind_of_order_is_decided_in_this_method": false}, "notes_on_the_results": {"notes": ["With 2% less and more volume (steps of 0.02 in ln V), and the shape and atoms relaxed, in the same magnetic order, the pressure changes by +3.98 and −3.65 GPa, which is a bulk modulus of 191 GPa. Each 1% of volume changes a by 0.38% and c by 0.23%.", "The integral of the spin density's size, which is 0.14 μB per atom, changes by −6.66% when squeezed and by +6.18% when stretched, so d ln m/d ln V is 3.21. The net moment changes by −0.055 and +0.048 μB per formula unit.", "The remaining notes are on the crystal's structure and ground state.", "The magnetic order is undecided, since the lowest states are too close to rank with confidence."]}, "run_times": {"this_property": ["r²SCAN relaxation in a fixed cell, 5 runs (12 atoms, 676 k-points, spin-polarised): from 17 s (1 step) to 31 s (2 steps) on 16 vCPUs (AMD EPYC), summing to 2.1 min."]}}